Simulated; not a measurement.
{"formula": "Na3In3SnS8", "space_group": "R-3m", "property": "elastic stiffness", "method": {"name": "r²SCAN, from the stresses under strains of about 1% with the atoms relaxed, at 0 K", "program": "dft", "known_error": "In our tests of r²SCAN on semiconductors and insulators without moments, the bulk modulus was typically 6% from the measured one (167 crystals), and the shear modulus 4%, mostly too high (57)."}, "notes": ["The constants are the independent ones, in Voigt's notation, with x along a and y in the plane of a and b.", "The first three moduli are a polycrystal's, as Hill's means of Reuss's and Voigt's bounds, and they give the sound speeds and the Debye temperature. The hydrostatic bulk modulus is a single crystal's, in the limit of zero pressure. The minimum conductivity is Cahill's estimate of what vibrations alone would carry in the same solid fully disordered, at high temperature, and isn't the crystal's.", "An elastically stable crystal can still have unstable vibrations.", "The values leave out spin–orbit coupling.", "The remaining notes are on the crystal's structure and ground state.", "The gap in r²SCAN is typically 20 to 30% too narrow, by our tests."], "values": {"bulk_modulus_GPa": 45.5, "shear_modulus_GPa": 28.5, "young_modulus_GPa": 70.7, "poisson_ratio": 0.24, "elastically_stable": true, "elastic_constants_GPa": {"C11": 110, "C12": 36.6, "C13": 19.6, "C33": 61.0, "C44": 21.6, "C14": -2.3}, "density_g_per_cm3": 3.92, "hydrostatic_bulk_modulus_GPa": 43.0, "bulk_modulus_bounds_GPa": [43.0, 48.1], "shear_modulus_bounds_GPa": [27.3, 29.7], "universal_anisotropy_index": 0.55, "bulk_over_shear_modulus": 1.6, "young_moduli_along_x_y_z_GPa": [94.5, 94.5, 55.8], "linear_compressibilities_along_x_y_z_per_TPa": [5.06, 5.06, 13.1], "longitudinal_sound_speed_km_per_s": 4.62, "transverse_sound_speed_km_per_s": 2.7, "mean_sound_speed_km_per_s": 2.99, "debye_temperature_K": 316, "minimum_lattice_thermal_conductivity_W_per_m_K": 0.7}, "structure": {"cell": {"a": 7.568, "c": 20.202}, "sites": [["Na", "9d", 0.5, 0, 0.5], ["In", "9e", 0.5, 0, 0], ["Sn", "3a", 0, 0, 0], ["S", "6c", 0, 0, 0.261], ["S", "18h", 0.1627, 0.8373, 0.0719]], "relaxed_in": "r²SCAN", "starting_structure": "a calculated one from the Alexandria database"}, "ground_state": {"method": "r²SCAN", "program": "dft", "energy_above_hull_meV_per_atom": 0, "magnetic_order": "none"}, "run_times": {"this_property": ["r²SCAN relaxation in a fixed cell for the elastic constants, 5 runs (15 atoms, 4×4×4 k-mesh): from 7 s (3 steps) to 14 s (4 steps) on 16 vCPUs, summing to 53 s."]}}